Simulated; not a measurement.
{"property": "migration barrier, by several methods", "host": "BeO", "host_structure": "wurtzite", "defect": "interstitial Ti", "charge": 4, "unpaired_electrons": 0, "definition": "The highest point of the lowest path that was found on which the guest can travel without end in at least one direction, counted from the defect's lowest form (a form is a relaxed local minimum), at a fixed charge and spin. As for diffusion in equilibrium, the path needn't pass through that form, though a guest that starts there has to get out of it first. The guest may take a host atom's site while that atom stays beside it (within 3.3 Å for the lowest form, unless the path has a lower one, and about 4.6 Å on the way, or 0.3 Å more in the larger cell). It leaves out the energy to form the defect, and any trapping at others. That path is r²SCAN's, for travel within the (0 0 1) plane. A rough first look in r²SCAN tried the charges +4, +3 and +2. This one was taken as the lowest of those over part of the gap. It needn't be the stable one at a given Fermi level.", "in_every_method": "The structures are r²SCAN's, in fixed supercells on the host's r²SCAN lattice, and the other methods' values are at those. A method shares the doubts of those that it builds on. There is no zero-point, thermal or spin–orbit term, and the two functionals have no added dispersion term. The values are for supercells with no spin polarisation, and a state with opposite moments on two parts of the defect can be lower. A charged cell has a uniform background, and no correction, which would nearly cancel in a barrier.", "check_against_measurements": "The only measured barriers of interstitials in oxides were of H, Li and He in TiO₂, SnO₂ and In₂O₃. The methods agreed far better with each other than with those. The search can miss a lower form or path, which no later method would mend, and a measured barrier can include trapping or be along a harder direction.", "methods": [{"method": "r²SCAN", "program": "dft", "how": "Plane-wave PAW DFT, on the host's r²SCAN lattice, with the supercell fixed and all atoms free. Forms were relaxed from many starts and joined by climbing-image elastic bands, in r²SCAN at 420 eV, in 144 sites with one mean-value k-point. The search then went on from its low forms and hops in 432 sites with the Γ point. In all it took 198 relaxations and 176 bands in r²SCAN. r²SCAN's barrier is from single points on the deciding structures, at 520 eV with one mean-value k-point. Those runs were made earlier, and aren't among the times below.", "known_error": "It missed 5 measured barriers in oxides by 0.42 eV on average (at worst 1.16 too low).", "doubts": ["Some of these results are doubtful; see the notes after them."], "barrier_eV": 2.04, "notes_on_the_results": {"doubts": ["In r²SCAN another form that isn't compact lies up to 0.1 eV below the one that the barrier counts from. It isn't the zero here, so the barrier may be too low by that much, or the defect may break up before it travels."]}}, {"method": "HSE06", "program": "dft", "how": "r²SCAN's value, plus the change from r²SCAN to HSE06 in self-consistent single points, in 144 sites at 520 eV with one mean-value k-point.", "known_error": "It missed 5 measured barriers in oxides by 0.44 eV on average (at worst 1.17 too low).", "barrier_eV": 2.05}, {"method": "RPA+ on r²SCAN's orbitals", "program": "dft", "how": "r²SCAN's value, plus the change from r²SCAN to exact exchange with random-phase correlation and a local short-range correction, evaluated once on r²SCAN's orbitals. That is for the whole cell of 144 sites at 500 eV, without the cores' correlation, at the one k-point (½, ½, 0).", "known_error": "It missed 5 measured barriers in oxides by 0.47 eV on average (at worst 1.16 too low). Another k-point moved its change by up to 0.24 eV in a test with a small gap, and by 0.03 or less in four others.", "barrier_eV": 2.11, "each_run_with_its_scf": ["18.1 minutes on 32 vCPUs, with 22 GiB", "31.8 minutes on 32 vCPUs, with 22 GiB"]}, {"method": "RPA+ on HSE06's orbitals", "program": "dft", "how": "HSE06's value, plus the change from HSE06 to exact exchange with random-phase correlation and a local short-range correction, evaluated once on HSE06's orbitals. That is for the whole cell of 144 sites at 500 eV, without the cores' correlation, at the one k-point (½, ½, 0).", "known_error": "It missed 5 measured barriers in oxides by 0.47 eV on average (at worst 1.16 too low). Other k-points moved its change by up to 0.05 eV in five hops in Si and Ge.", "barrier_eV": 2.11, "each_run_with_its_scf": ["21.1 minutes on 32 vCPUs, with 28 GiB", "21.5 minutes on 32 vCPUs, with 28 GiB"]}, {"method": "CCSD(T) embedded in RPA+", "program": "dft", "how": "The value in RPA+ on HSE06's orbitals, plus the change when coupled cluster with singles, doubles and perturbative triples replaces it for a region around the defect, in the same cell and at the same k-point. It keeps about 8 to 11 virtual natural orbitals for each occupied one, with an MP2 correction for more. The rest of the crystal stays in RPA+.", "known_error": "It missed 5 measured barriers in oxides by 0.46 eV on average (at worst 1.13 too low). A larger region or more virtual orbitals moved it by up to 0.03 eV in five simple closed-shell hops.", "why_null": "It wasn't run, since a region of whole shells, with all the nearest neighbours of the atoms that change, would have over about 48 occupied orbitals, the limit that was set for these machines' memory.", "barrier_eV": null}], "structures": {"about": "r²SCAN's places in the smaller cell, in Å, of the atoms near the change, at the minimum and then at the saddle, where like atoms are paired by nearness. The saddle needn't lie beside the minimum, so the arrows needn't show a single hop, and an atom's periodic image may be nearer to the guest than the place that is shown.", "unit_cell_ang": [[2.69, 0.0, 0.0], [-1.345, 2.33, 0.0], [0.0, 0.0, 4.37]], "supercell_ang": [[0.0, 9.319, 0.0], [-8.071, -4.66, 0.0], [0.0, 0.0, 13.109]], "atoms": ["Ti 0.00 0.00 0.00 → 0.99 -0.43 0.72", "Be 0.92 -0.53 -3.57 → 0.04 -1.64 -2.93", "Be -0.07 -1.72 -2.05 → -0.68 -0.52 -1.14", "Be -0.12 0.07 -5.21 → -0.01 0.07 -4.44", "O -1.42 0.82 -4.89 → -1.36 0.79 -4.80", "O -0.01 -1.76 -0.43 → 0.02 -1.64 -0.35", "O -1.50 0.86 -0.48 → -1.35 0.73 -0.52", "O -1.37 -2.35 -2.62 → -1.36 -2.33 -2.66", "O 1.33 -2.26 -2.68 → 1.39 -2.37 -2.68", "O 1.30 0.69 -4.73 → 1.35 0.78 -4.78", "O 0.05 -0.03 -2.35 → -0.04 -0.04 -2.52", "O 0.05 -1.48 -4.73 → 0.01 -1.56 -4.66", "O -0.01 0.01 -6.86 → -0.01 -0.01 -6.93", "O 0.00 0.00 1.82 → -0.05 0.02 2.02", "O 1.52 0.89 -0.43 → 1.53 0.82 -0.51", "O 2.69 0.00 1.76 → 2.59 0.00 1.75", "Be -1.41 0.81 -2.20 → -1.48 0.93 -2.24", "O 2.62 -0.02 -2.69 → 2.72 -0.01 -2.62", "O 1.34 -2.34 1.76 → 1.31 -2.24 1.70", "Be -1.51 0.87 -6.55 → -1.37 0.79 -6.47", "Be 2.83 0.00 -4.36 → 2.72 0.00 -4.31", "Be 1.42 -2.45 -4.36 → 1.46 -2.41 -4.36", "Be 1.46 0.92 -2.05 → 1.39 0.81 -2.19", "Be -1.38 -2.33 -4.27 → -1.45 -2.39 -4.35", "Be 1.43 0.81 -6.57 → 1.36 0.79 -6.46", "Be 0.01 -1.65 -6.57 → 0.00 -1.57 -6.48", "Be 2.82 -0.02 0.15 → 2.96 0.04 -0.27", "O -2.68 -1.55 -0.43 → -2.60 -1.53 -0.46", "Be 1.42 -2.44 0.15 → 1.41 -2.55 -0.02", "O 2.66 -1.54 -0.44 → 2.65 -1.53 -0.45", "Be 1.42 0.83 2.36 → 1.43 0.97 2.55", "O 2.69 -1.56 -4.82 → 2.72 -1.55 -4.82", "Be -1.44 -2.44 0.15 → -1.39 -2.43 0.17", "Be -0.01 -1.65 2.36 → -0.11 -1.69 2.49", "Be -2.82 -0.02 0.13 → -2.71 0.01 0.13", "Be -2.71 -1.55 -2.09 → -2.72 -1.56 -2.15", "Be -1.37 -3.92 -2.09 → -1.32 -3.89 -2.10", "Be 2.72 -1.57 -2.07 → 2.70 -1.58 -2.19", "O -2.69 0.00 -2.65 → -2.70 0.00 -2.65", "Be 1.34 -3.93 -2.10 → 1.36 -3.94 -2.15", "Be 2.70 -1.56 2.31 → 2.74 -1.59 2.37", "Be 1.33 2.36 -4.27 → 1.35 2.35 -4.30", "Be -1.36 2.36 -4.31 → -1.35 2.37 -4.32", "Be -2.72 -0.01 -4.31 → -2.72 0.00 -4.32", "Be -1.39 2.45 0.13 → -1.31 2.30 0.09", "Be 1.39 2.47 0.15 → 1.39 2.40 0.11", "Be -1.43 0.83 2.35 → -1.46 0.83 2.38", "O 1.35 2.34 1.76 → 1.35 2.33 1.76", "O -0.01 -4.66 -2.63 → 0.01 -4.66 -2.64", "O -1.36 -3.92 -0.44 → -1.30 -3.91 -0.44", "O 1.35 -3.91 -0.46 → 1.37 -3.98 -0.48", "O 0.00 3.09 -4.82 → 0.00 3.11 -4.81", "O -2.68 -1.55 -4.82 → -2.71 -1.55 -4.82", "O 1.35 2.36 -2.62 → 1.35 2.33 -2.64", "O 0.00 3.09 -0.43 → 0.02 3.06 -0.44", "O -2.73 0.00 -7.02 → -2.70 0.00 -6.98", "O -1.36 2.36 -7.02 → -1.35 2.34 -6.98", "O -1.35 2.33 1.75 → -1.35 2.31 1.74", "O -2.70 0.00 1.75 → -2.70 0.00 1.76", "O -1.34 2.33 -2.65 → -1.35 2.39 -2.66", "O -1.34 -2.33 -6.98 → -1.35 -2.33 -6.95", "O 1.34 2.33 -6.98 → 1.34 2.34 -6.96", "O -1.35 -2.34 1.76 → -1.37 -2.35 1.79", "O 1.34 -3.92 -4.83 → 1.36 -3.91 -4.83", "O -1.33 -3.87 -4.81 → -1.34 -3.90 -4.82"]}, "run_times": ["r²SCAN single point, in the DFT code, 2 runs (145 atoms): 10 s each on 16 vCPUs (AMD EPYC).", "HSE06 single point, in the DFT code, 2 runs (145 atoms): 37 to 44 s each on 16 vCPUs (AMD EPYC).", "RPA+ single point on r²SCAN's orbitals, in the DFT code, 2 runs (145 atoms): 1,091 to 1,907 s each on 32 vCPUs (AMD EPYC).", "RPA+ single point on HSE06's orbitals, in the DFT code, 2 runs (145 atoms): 1,268 to 1,293 s each on 32 vCPUs (AMD EPYC)."]}